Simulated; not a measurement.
{"formula": "LaCuAu4Al2", "space_group": "R-3m", "property": "Mössbauer parameters", "of": {"nucleus": "197Au"}, "method": {"name": "r²SCAN", "program": "dft", "known_error": "Those of linear gold(I) were 11 to 38% too small, and those of square-planar gold(III) up to 1.9 mm/s off, most of all where the measured one is near zero."}, "notes": ["Spin–orbit coupling is left out, which can move the gradients at and beside Au. In our tests it moved some heavy elements' by next to nothing, and Bi's in Bi₂Se₃ by over half.", "The line was fitted to shifts from −1.47 to +2.45 mm/s, so one outside that range may be further off."], "structure": {"cell": {"a": 4.382, "c": 27.347}, "sites": [["La", "3a", 0, 0, 0], ["Cu", "3b", 0, 0, 0.5], ["Au", "6c", 0, 0, 0.1342], ["Au", "6c", 0, 0, 0.4024], ["Al", "6c", 0, 0, 0.2347]], "relaxed_in": "r²SCAN", "starting_structure": "a calculated one from the Alexandria database"}, "values": {"sites": {"Au1": {"isomer_shift_mm_per_s": null, "quadrupole_splitting_mm_per_s": 0.55, "Vzz_1e21_V_per_m2": 5.2, "asymmetry": 0, "Vzz_axis": "along c (towards a neighbouring Al)"}, "Au2": {"isomer_shift_mm_per_s": null, "quadrupole_splitting_mm_per_s": null}}}, "ground_state": {"method": "r²SCAN", "program": "dft", "energy_above_hull_meV_per_atom": 72, "magnetic_order": "none"}, "notes_on_the_results": {"notes": ["The parameters are for atoms at rest. Velocities are for the γ ray of 77.3 keV. The splitting has the sign of eQVzz, for the ground level's tabulated quadrupole moment Q of +547 mb (Stone, IAEA, INDC(NDS)-0833, 2021). A site's number counts its element's sites in the structure's order.", "At Au1 the isomer shift comes out as +2.56 mm/s.", "At Au2 the isomer shift comes out as +6.00 mm/s.", "At Au2 the calculation gives a quadrupole splitting of −0.01 mm/s, from Vzz = −0.112 along c (towards a neighbouring Cu) and η = 0 (a coarser mesh of k-points changes it by 0.02 mm/s), with Vzz in 10²¹ V/m². The mesh changes the quadrupole splitting by more than its size, so it isn't given as a value.", "By Löwdin's projections in the DFT code, Au1's d orbitals hold 9.66 electrons, and dxy + dx²−y² − (dxz + dyz)/2 − dz² is 0.00, with z along the axis of Vzz; Au2's d orbitals hold 9.60 electrons, and dxy + dx²−y² − (dxz + dyz)/2 − dz² is −0.04, with z along the axis of Vzz. These counts move charge from anions to cations, so they compare only between sites with like neighbours, and to about 0.03 electron. A positive imbalance makes Vzz more positive, but uneven p orbitals, which aren't counted, often outweigh it.", "The isomer shift is against a source in Pt, from the density at the nucleus by a straight line that is fitted to the measured shifts of 12 sites. It misses those by nearly a fifth of their range, so the shift isn't given as a value."]}, "run_times": {"this_property": ["r²SCAN single point with electric field gradients (8 atoms, 2,700 k-points): 76 s on 4 vCPUs (Intel Xeon).", "r²SCAN single point with electric field gradients on a coarser k-mesh as a check (8 atoms, 1,350 k-points): 72 s on 4 vCPUs (Intel Xeon).", "r²SCAN single point (8 atoms, 722 k-points): 40 s on 4 vCPUs (Intel Xeon).", "Together these used 13 vCPU-minutes."]}}